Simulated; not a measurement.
{"formula": "LiSm2IrO6", "space_group": "P2_1/c", "property": "magnetic ground state among collinear orders", "method": {"name": "r²SCAN", "program": "our DFT code", "known_error": "On insulators without a U in our tests, it told rightly whether a magnet has a net moment or is an antiferromagnet in 124 of 135, missed measured ordered moments by 0.4 μB on average, and gave an order to 9 of 22 that really have none. Its competing phases and elements may have used one too. Put on one zero, their energies agreed within 0.13 meV per atom in nine of ten, but about one magnetic run in fifty ended in another state."}, "notes": ["The moments are spins alone, and a site's is that within a sphere whose radius is about 0.4 of its atom's shortest bond. That holds only a third to three quarters of a 4d or 5d ion's spin.", "A label such as O1 counts that element's sites, in the structure's order.", "The values with spin–orbit coupling rest on a further run, with no atom moved and the spins started along c. All the others leave it out. That run, and the one without it on the same k-points, are VASP's in r²SCAN, since our DFT code can't add it with our PAW files that hold 4f electrons in the core. VASP's hold them there too.", "Sm is calculated as trivalent, with its 4f electrons held in the core, so their moment and levels are left out. Its PAW file is pslibrary's, regenerated with an added f projector that was set by agreement with VASP.", "Sm's empty 4f level may really lie below the conduction band, and narrow the gap.", "The ground state's values with spin–orbit coupling are our DFT code's without it, plus the changes that VASP finds in r²SCAN, since our DFT code can't add it with our PAW files that hold 4f electrons in the core.", "The magnetic orders were compared without spin–orbit coupling, which is strong on Ir, and can change which is lowest."], "caution": "Some of these results are doubtful; see the notes after them.", "structure": {"cell": {"a": 5.336, "b": 5.72, "c": 9.215, "beta": 123.4}, "sites": [["Li", "2a", 0, 0, 0], ["Sm", "4e", 0.2269, 0.0755, 0.7453], ["Ir", "2d", 0.5, 0, 0.5], ["O", "4e", 0.1437, 0.1869, 0.4481], ["O", "4e", 0.2755, 0.7132, 0.4477], ["O", "4e", 0.3517, 0.032, 0.2503]], "relaxed_in": "r²SCAN", "starting_structure": "a measured one from the Crystallography Open Database"}, "values": {"magnetic_order_without_4f_moments": "antiferromagnetic", "kind_of_order_is_decided_in_this_method": true, "net_moment_without_4f_moments_μB_per_formula_unit": 0.0, "site_moments_without_4f_moments_μB": {"Ir": [0.8, -0.8], "O1": [0.07, -0.07], "O2": [0.18, -0.18], "O3": [0.06, -0.06]}, "with_spin_orbit": {"sizes_of_spin_moments_without_4f_moments_μB": {"Ir": 0.71, "O": {"from": 0.05, "to": 0.17}}}, "without_it_on_the_same_k_points": {"sizes_of_spin_moments_without_4f_moments_μB": {"Ir": 0.81, "O": {"from": 0.06, "to": 0.19}}}, "list_of_orders": [{"order": "the ground state's order (spins opposed in none of the Ir–Ir pairs at 5.34 Å, half at 5.42 Å and all at 5.72 Å)", "energy_meV_per_magnetic_atom": -5.8}, {"order": "spins opposed in all of the Ir–Ir pairs at 5.34 Å, half at 5.42 Å and all at 5.72 Å", "energy_meV_per_magnetic_atom": -3.1}, {"order": "spins opposed in all of the Ir–Ir pairs at 5.34 Å, all at 5.42 Å and none at 5.72 Å", "energy_meV_per_magnetic_atom": -1.0}, {"order": "parallel spins", "energy_meV_per_magnetic_atom": 0}]}, "ground_state": {"method": "r²SCAN", "program": "our DFT code", "energy_above_hull_meV_per_atom": 0}, "notes_on_the_results": {"notes": ["By their coarse meshes of k-points, the list's energies can be several meV off.", "Spins are parallel out to 5.34 Å, and opposed in half of the Ir–Ir pairs at 5.42 Å and in half at 5.55 Å. The spins form (010) layers 2.9 Å apart, two up and two down.", "This is the lowest state found from nine collinear starts. The list's distances and energies, per Ir, are from rougher runs with fewer k-points, on the structure relaxed from parallel spins. With the two compared states relaxed and with the full k-points, this state lies 6.2 meV per Ir below parallel spins. The list leaves out further states, from +5.4 up.", "The ground state's band edges weren't searched for again with spin–orbit coupling, so its gap with that may be too wide.", "Without a U, the gap in r²SCAN of a compound with moments on an open d shell can be several times too narrow.", "By the formula's charges, its Ir has four 5d electrons, and in an octahedron spin–orbit coupling usually leaves such an ion with no moment (J = 0). So the real crystal may well have no moments on Ir, and no order of them. In our tests K₂OsBr₆ and Ba₂YIrO₆ kept their moments even with the coupling, though both are really non-magnetic (Warzanowski et al., doi:10.1103/PhysRevB.108.125120, 2023; and Hammerath et al., arXiv:1707.06027, 2017)."]}}